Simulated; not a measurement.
{"formula": "TiTaB", "space_group": "Cmcm", "property": "plasma frequency and Fermi velocity", "method": {"name": "r²SCAN", "program": "The DFT code and BoltzTraP2 26.3.1", "known_error": "In our tests on 28 metals, its plasma frequencies missed the measured ones by 13% in the median and were mostly too high, most of all in the magnets Fe and FeSn, at 1.7 and 2.6 times the measured."}, "notes": ["BoltzTraP2 interpolated the bands from 417 irreducible k-points. The sums over the Fermi surface are at 300 K, without spin–orbit coupling. The plasma frequency is Drude's, unscreened. All electrons are taken to have one mean free path λ, which isn't calculated. Correlations that make electrons heavier are left out.", "These are the figures of the magnetic order that is given, and can change much with that order.", "The remaining notes are on the crystal's structure and ground state.", "r²SCAN can give a metal moments that are too large, or that the real one lacks, and can choose the wrong order."], "caution": "The crystal's structure or ground state is in some doubt; see the notes after the results.", "values": {"plasma_frequency_eV": 4.29, "rms_fermi_velocity_1e5_m_per_s": 4.41, "resistivity_times_mean_free_path_1e-16_ohm_m2": 12.4, "lowest_plasma_frequency_eV": 3.04, "highest_plasma_frequency_eV": 5.36, "resistivity_times_mean_free_path_along_best_axis_1e-16_ohm_m2": 8.23, "resistivity_times_mean_free_path_along_worst_axis_1e-16_ohm_m2": 23.3, "spin_polarisation_of_current_percent": 21}, "structure": {"cell": {"a": 3.272, "b": 15.566, "c": 3.133}, "sites": [["Ti", "4c", 0, 0.1963, 0.25], ["Ta", "4c", 0, 0.4168, 0.25], ["B", "4c", 0, 0.0324, 0.25]], "relaxed_in": "r²SCAN", "starting_structure": "a calculated one from the Alexandria database"}, "ground_state": {"method": "r²SCAN", "program": "dft", "energy_above_hull_meV_per_atom": 67, "magnetic_order": "ferromagnetic", "kind_of_order_is_decided_in_this_method": false}, "notes_on_the_results": {"notes": ["The plasma frequency is 5.36 eV along c, 4.17 along a and 3.04 along b, with a root mean square of 4.29.", "The resistivity times λ is 8.23 × 10⁻¹⁶ Ω m² along c, 13.0 along a and 23.3 along b, with a harmonic mean of 12.4.", "The mean plasma frequency is 3.34 eV for the majority spin and 2.70 eV for the minority spin, which add in squares. In these sums the two spins have 0.26 and 0.23 states per eV and atom, with root-mean-square velocities of 4.71 and 4.05 × 10⁵ m/s. With one relaxation time, the current's spin polarisation is 21%, in favour of the majority spin.", "The remaining notes are on the crystal's structure and ground state.", "The magnetic order is undecided, since the lowest states are too close to rank with confidence."]}, "run_times": {"this_property": ["r²SCAN single point with band energies, 3 runs (6 atoms, 1,152 k-points, spin-polarised): from 7 s (bands at 417 k-points) to 17 s (bands at 162 k-points) on 16 vCPUs, summing to 37 s.", "BoltzTraP2, band interpolation and Boltzmann transport, 2 runs (6 atoms): 4 s (11 bands, 162 irreducible k-points) and 5 s (12 bands, 417 irreducible k-points) on 4 vCPUs (AMD EPYC).", "Together these used 10 vCPU-minutes."]}}